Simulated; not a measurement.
{"formula": "Sr2IrC", "space_group": "I-42d", "property": "relaxed structure and formation energy", "method": {"name": "r²SCAN", "program": "dft", "known_error": "On alloys and other crystals with few anions or none in our tests, it missed measured formation enthalpies by 0.05 eV per atom and volumes by 1.5% on average. Its competing phases and elements may have used any of our builds. Put on one zero, their energies agreed within 0.13 meV per atom in nine of ten, but about one magnetic run in fifty ended in another state."}, "notes": ["A learned potential took the relaxation's first steps, and DFT finished it. No distortion of lower symmetry was looked for, except any that an order of spins or orbitals brings, so the crystal may be unstable against one.", "In our tests the cohesive energies of 22 transition metals missed by 0.4 eV per atom on average, and a compound carries its elements' errors in proportion.", "The states at the Fermi level are averaged over about 0.1 eV."], "structure": {"cell": {"a": 10.826, "c": 3.862}, "sites": [["Sr", "8d", 0.4586, 0.25, 0.125], ["Ir", "4a", 0, 0, 0], ["C", "4b", 0, 0, 0.5]], "relaxed_in": "r²SCAN", "before_relaxation": {"source": "a calculated one from the Open Quantum Materials Database", "space_group": "I-42d", "cell": {"a": 10.82, "c": 3.89}, "sites": [["Sr", "8d", 0.4521, 0.25, 0.125], ["Ir", "4a", 0, 0, 0], ["C", "4b", 0, 0, 0.5]]}}, "values": {"formation_energy_eV_per_atom": -0.265, "cohesive_energy_eV_per_atom": 4.85, "band_gap_eV": 0.0, "states_at_fermi_level_per_eV_per_atom": 0.32, "unenhanced_sommerfeld_coefficient_mJ_per_K2_per_mol_of_atoms": 0.75, "density_g_per_cm3": 5.57, "volume_Å3_per_atom": 28.29, "magnetic_order": "antiferromagnetic", "kind_of_order_is_decided_in_this_method": false, "net_moment_μB_per_formula_unit": 0.0, "formation_energy_with_spin_orbit_eV_per_atom": -0.258, "band_gap_with_spin_orbit_eV": 0.0, "states_at_fermi_level_with_spin_orbit_per_eV_per_atom": 0.34, "dimensions_of_bonding": 3, "is_polar": false, "nearest_neighbours_Å": {"Ir–C": 1.93, "Sr–C": 2.79}, "neighbours": {"Sr": "2 C at 2.79 Å (161° apart) and 4 Ir (2 at 3.10 and 2 at 3.65 Å)", "Ir": "2 C at 1.93 Å (180° apart) and 8 Sr (4 at 3.10 and 4 at 3.65 Å)", "C": "2 Ir at 1.93 Å (180° apart) and 4 Sr at 2.79 Å [CIr₂Sr₄ octahedron, angles 80 to 100°]"}, "shortest_distances_of_other_pairs_Å": {"Sr–Sr": 3.86, "Ir–Ir": 3.86}, "energy_above_hull_meV_per_atom": null}, "notes_on_the_results": {"notes": ["Relaxing this order promised next to no gain, so its structure is the one that was relaxed without spin.", "The energy above the hull has no value, since the competing phases weren't searched for spins that no one atom holds, which could lower them too. Nor were the elements, so the formation energy may be too low.", "The values with spin–orbit coupling rest on a further run, with no atom moved and the spins started along c. All the others leave it out. The coupling's change in the states at the Fermi level is only rough, above all near a band's edge, since its tetrahedra aren't corrected for the bands' curvature.", "The formation energy is relative to fcc Sr (ferromagnetic in r²SCAN, unlike the real metal; the moments lower that metal by about 8 meV per Sr atom), fcc Ir and graphite.", "The magnetic order is undecided, since the lowest states are too close to rank with confidence. The spin density's absolute value adds up to 0.52 μB per formula unit, and the moments within atomic spheres, without their signs, to 0.06. Before it's relaxed, this state lies 6.3 meV per atom below the one without spin. Another pattern of the spins is too close in energy to rank, so the pattern is in doubt, and with it the bands near the Fermi level. DFT often gives a metal weak moments that the real one lacks, so this one's may not be real.", "The lowest ferromagnetic state lies 2.2 meV per atom above this one, with the full k-points and before either is relaxed."]}, "run_times": {"relaxation_and_ground_state": ["The learned potential PET-MAD, first guess at the structure, which DFT may not use (8 atoms): 15 s on 4 vCPUs (AMD EPYC).", "r²SCAN single point, 4 runs (8 atoms): from 9 s (160 k-points, light settings) to 24 s (375 k-points) on 4 vCPUs, summing to 74 s.", "r²SCAN relaxation (8 atoms, 160 k-points, 4 steps): 22 s on 4 vCPUs (Intel Xeon).", "r²SCAN single point, 16 runs: from 21 s (8 atoms, 96 k-points, light settings) to 2.6 min (8 atoms, 648 k-points, spin-polarised) on 4 vCPUs (Intel Xeon), summing to 23 min.", "r²SCAN single point, 3 runs (16 atoms, 324 k-points, spin-polarised): 23 to 51 min each on 4 vCPUs (Intel Xeon), summing to 1.9 h.", "r²SCAN single point, 3 runs (16 atoms, 324 k-points, spin-polarised): 5.4 to 8.1 min each on 16 vCPUs (Intel Xeon), summing to 19 min.", "r²SCAN single point with band energies (16 atoms, 324 k-points, bands at 152 k-points, spin-polarised): 2.0 min on 16 vCPUs (Intel Xeon).", "r²SCAN single point with density of states (16 atoms, 45 k-points, 360-point k-mesh for the density of states, spin-polarised): 3.3 min on 4 vCPUs (Intel Xeon).", "r²SCAN+SOC single point with density of states (16 atoms, 45 k-points, 360-point k-mesh for the density of states): 10 min on 16 vCPUs (Intel Xeon).", "Together these used 18 vCPU-hours."]}}